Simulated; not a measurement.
{"material": "amorphous Si₃₄Ge₃₃Se₃₃", "nominal_atomic_percent": {"Ge": 33.0, "Se": 33.0, "Si": 34.0}, "how_its_cells_were_made": "A learned potential (a NEP) cooled 6 melts of about 100 atoms (starting temperature 1200 K) at 0.7 K/ps, under 0.3 GPa, and another, PET-MAD, annealed them. VASP, in r²SCAN+rVV10 without spin, then relaxed each glass's atoms and volume at 0 K. The melts were cooled under a load, which was chosen to bring six trial glasses near their measured densities. So fast a quench leaves more disorder than a real glass has, and the composition may really crystallise or unmix.", "cell": "Number 4 of 6. One cell's values scatter about the glass's.", "atoms_in_the_cell": {"Ge": 33, "Se": 33, "Si": 34}, "structure": {"method": "A learned potential's quench, last relaxed in r²SCAN+rVV10 by our DFT code.", "cubic_cell_side_angstrom": 13.464, "positions_angstrom": {"Ge": [[0.45, 10.93, 0.12], [6.45, 8.99, 1.4], [9.11, 4.08, 3.58], [2.02, 10.93, 3.76], [5.25, 6.72, 8.46], [3.85, 12.71, 0.7], [7.41, 6.5, 6.57], [2.18, 1.85, 3.98], [5.97, 2.29, 5.29], [11.66, 11.87, 0.74], [7.55, 4.18, 5.48], [7.11, 0.04, 5.49], [4.43, 2.6, 3.32], [4.03, 10.82, 12.59], [5.98, 12.15, 3.82], [8.23, 8.92, 13.15], [10.57, 9.63, 0.23], [11.15, 6.73, 5.3], [1.14, 3.49, 5.54], [1.64, 12.36, 1.69], [1.75, 13.1, 5.05], [1.74, 6.0, 5.86], [0.69, 9.75, 5.88], [2.47, 8.76, 2.56], [10.97, 0.9, 0.89], [5.32, 11.04, 8.82], [7.05, 12.38, 7.71], [3.46, 7.34, 4.39], [5.21, 0.45, 2.37], [9.03, 2.39, 1.69], [12.81, 2.61, 1.04], [12.25, 1.55, 11.09], [13.36, 3.42, 12.2]], "Se": [[5.58, 7.85, 10.88], [1.71, 2.26, 7.62], [12.72, 7.35, 8.45], [7.34, 3.93, 10.25], [12.24, 3.27, 5.87], [8.93, 3.1, 7.13], [11.76, 11.31, 8.9], [11.57, 1.91, 8.87], [0.49, 13.41, 11.35], [3.77, 12.66, 9.75], [9.44, 3.66, 13.17], [3.87, 2.76, 10.44], [12.14, 5.07, 10.99], [5.2, 2.5, 7.55], [8.03, 10.46, 11.32], [9.74, 6.66, 7.23], [3.65, 12.62, 6.49], [11.82, 11.18, 3.09], [2.0, 5.61, 1.21], [12.58, 4.7, 2.35], [10.31, 0.61, 12.03], [2.9, 1.74, 0.21], [9.5, 13.34, 5.22], [8.36, 6.75, 12.17], [5.61, 4.33, 0.11], [11.6, 8.64, 11.74], [12.77, 13.34, 5.92], [8.54, 10.52, 7.61], [4.96, 5.82, 3.21], [2.53, 5.73, 8.16], [8.33, 12.3, 1.01], [7.91, 0.4, 9.35], [6.57, 0.92, 12.35]], "Si": [[7.46, 10.83, 2.58], [3.55, 5.21, 13.02], [13.39, 0.9, 7.93], [0.21, 12.5, 9.29], [7.18, 0.87, 1.12], [11.85, 6.54, 12.73], [8.83, 9.7, 4.17], [5.81, 10.2, 11.01], [3.81, 7.43, 12.33], [13.27, 7.49, 6.21], [4.16, 11.11, 4.82], [5.82, 3.0, 11.71], [0.45, 8.79, 1.33], [9.76, 5.87, 0.27], [11.79, 9.03, 2.25], [12.15, 11.1, 6.62], [7.27, 2.43, 8.51], [1.83, 10.27, 11.68], [7.11, 8.27, 4.93], [1.43, 7.59, 9.09], [0.59, 6.99, 13.36], [6.81, 7.18, 2.89], [4.15, 8.97, 0.72], [4.5, 9.02, 7.71], [2.05, 11.17, 9.5], [9.82, 11.12, 5.78], [1.7, 7.92, 11.47], [11.32, 4.54, 4.25], [2.41, 3.38, 12.08], [10.18, 7.91, 3.49], [4.93, 9.01, 5.44], [8.92, 6.21, 2.44], [2.2, 9.47, 7.9], [1.24, 1.33, 1.83]]}}, "density": {"method": "The volume that VASP's r²SCAN+rVV10 gave after the learned potential's quench.", "known_error": "It was about 4% under the measured density in 32 chalcogenide glasses and films.", "g_per_cm3": 4.05}, "thermal_conductivity": {"method": "Calculated by the harmonic theory of Allen and Feldman, in r²SCAN+rVV10 without spin, by our plane-wave PAW DFT code. That relaxed the cell's atoms again at its volume, to 0.003 eV/Å, and found its force constants by perturbation theory, at 300 eV and Γ. They were interpolated to 4×4×4 wavevectors, with the long-ranged forces of the Born charges. A mode's diffusivity sums its couplings to the others by the heat flux, and we gave that sum's delta function a Gaussian's standard deviation of 0.61 meV, which is four spacings of the lower half of the modes. The modes have Bose–Einstein statistics, and the structure is frozen at every temperature. Anharmonicity, the long free paths of sound waves, any electrons' heat and a film's interfaces are left out.", "known_error": "It usually reads low, and it failed its check on changes. For about 35 chalcogenide glasses and films at room temperature, it gave a median of about 0.75 of the measured value, and 0.6 to 1.15 for eight in ten. Most bulk selenides read about 0.7, as did Ge₂Sb₂Te₅, the best-measured film, while one laboratory's films and two Te-rich glasses mostly read high. It followed the changes among bulk Ge–Ga–Se glasses, but among like tellurides it did worse than assuming none. Other temperatures are unchecked, and many such glasses soften or crystallise below 600 K.", "at_300_k_w_per_m_k": 0.262, "along_x_y_and_z_at_300_k_w_per_m_k": [0.285, 0.266, 0.236], "by_temperature_w_per_m_k": {"100 K": 0.215, "150 K": 0.24, "200 K": 0.252, "250 K": 0.258, "300 K": 0.262, "400 K": 0.266, "500 K": 0.268, "600 K": 0.269}}, "dielectric_response": {"method": "Perturbation theory in r²SCAN+rVV10 by our DFT code, on one shifted k-point, with the ions' part from the harmonic modes at Γ. One soft mode can dominate that part in a cell.", "known_error": "These weren't checked against measurements, and defect levels in a quenched cell's gap can inflate them. In 99 chalcogenide cells the electronic constant was a median 6% above that of a method in VASP, and the static one 9%. In this cell, the program warned that the k-points may be too few for this response.", "electronic_dielectric_constant": 12.6, "static_dielectric_constant": 16.5, "mean_born_charges_e": {"Ge": 0.9, "Se": -1.77, "Si": 0.84}}, "run_times": ["r²SCAN+rVV10 relaxation, perturbation theory with a field and Allen–Feldman sums in our DFT code (100 atoms): 735 s on 16 vCPUs (AMD EPYC)."]}